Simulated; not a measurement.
{"material": "amorphous Al₆₁Si₃₀Hf₉ oxynitride with 49% N", "family": "amorphous high-κ oxides", "design": {"base": "Al", "second": "Si", "second_percent": 30, "third": "Hf", "third_percent": 9, "fourth": null, "fourth_percent": 0, "nitrogen": 49}, "nominal_atomic_percent": {"Al": 25.83, "Hf": 3.81, "N": 28.25, "O": 29.4, "Si": 12.7}, "method": "The learned potential PET-MAD-S 1.6 cooled 6 melts of about 98 atoms (starting temperature 3900 to 4400 K) at 85 to 97 K/ps, with its pressure corrected to DFT's, to 45% of their starting temperature, and then to 300 K in a few ps. r²SCAN+rVV10 then relaxed each glass's atoms and volume at 0 K. Springs kept the hot anions from pairing. So fast a quench leaves more disorder than a real glass has, and the composition may really crystallise or unmix. VASP then calculated the cells in r²SCAN+rVV10 at one k-point, without spin. A cell counts as relaxed if no force is over 0.15 eV/Å. A learned potential proposes how the ions follow a strain or a field, and directions in which it slides are pinned. That can leave one cell's modulus a fifth too high. The moduli are Voigt's averages, an upper bound. Neighbours are counted within 1.32 times the cation's usual distance to its three nearest anions, and their means are over the cations. The mean bond length averages each kind of bond's median. The formation energy is from the elements' crystals and molecules, whose runs had their own cutoff and k-meshes, with no correction. The electrons' responses are plain r²SCAN's. The spectrum is of independent electrons on a finer mesh, with the empty bands raised by HSE06's shift. Tauc's line is fitted where α is 30,000 to 200,000 per cm, and no gap is given where it ends well below the cells' lowest transitions. The index is at 633 nm, from ε∞ in a finite field, with that spectrum's dispersion.", "check_against_measurements": {"summary": "Against measurements on dense films and bulk glasses of oxides and oxynitrides, this method's mean error, and its root-mean-square error in a change, were: density 1% low and 5% (45 cases); Young's modulus 18% low and 21% (29 cases); index 1% high and 3% (34 cases); dielectric constant κ 3% low and 37% (76 cases); Tauc gap 13% low and 23% (31 cases, and 1 with no value). Over amorphous materials of all sorts, they were 1% high and 2% for 50 bond lengths, and 1% high and 13% for 53 coordination numbers. No formation energy or thermal conductivity was compared.", "properties": {"density": {"bar": "met", "least_change_taken_as_resolved": "12%"}, "Young's modulus": {"bar": "missed, with an error in a change of 21% (23% among films), against a bar of 11% and 64% for predicting no change", "least_change_taken_as_resolved": "26%"}, "refractive index": {"bar": "missed, with an error in a change of 4.1% among films, against a bar of 3.5% and 19% for predicting no change", "least_change_taken_as_resolved": "7%"}, "dielectric constant κ": {"bar": "missed, with an error in a change of 37% (45% among films), against a bar of 15% and 90% for predicting no change", "least_change_taken_as_resolved": "57%"}, "Tauc gap": {"bar": "missed, with an error in a change of 23%, against a bar of 9% and 39% for predicting no change", "least_change_taken_as_resolved": "26%"}, "mean bond length": {"bar": "missed, with an error in a change of 2.7% among films, against a bar of 2% and 22% for predicting no change", "least_change_taken_as_resolved": "4%"}, "mean coordination number": {"bar": "missed, with an error in a change of 13% (15% among films), against a bar of 10% and 69% for predicting no change", "least_change_taken_as_resolved": "17%"}}}, "density_g_per_cm3": {"mean": 3.779, "standard_error": 0.056, "cells": 6}, "youngs_modulus_gpa": {"mean": 172.748, "standard_error": 7.165, "cells": 6}, "refractive_index": {"mean": 1.913, "standard_error": 0.01, "cells": 4}, "static_dielectric_constant": {"mean": 9.831, "standard_error": 0.256, "cells": 4}, "tauc_gap_ev": {"mean": 4.018, "standard_error": 0.228, "cells": 4}, "mean_coordination": {"mean": 4.329, "standard_error": 0.023, "cells": 6}, "mean_bond_length_angstrom": {"mean": 1.844, "standard_error": 0.002, "cells": 6}, "formation_energy_ev_per_atom": {"mean": -2.19, "standard_error": 0.013, "cells": 6}, "reuss_lower_bound_on_youngs_modulus_gpa": 159.895, "neighbours": {"Al": {"N": {"number": 2.125, "median_distance_angstrom": 1.883}, "O": {"number": 2.178, "median_distance_angstrom": 1.82}}, "Hf": {"N": {"number": 3.455, "median_distance_angstrom": 2.167}, "O": {"number": 2.182, "median_distance_angstrom": 2.112}}, "N": {"Al": {"number": 1.946, "median_distance_angstrom": 1.883}, "Hf": {"number": 0.458, "median_distance_angstrom": 2.167}, "Si": {"number": 1.114, "median_distance_angstrom": 1.725}}, "O": {"Al": {"number": 1.913, "median_distance_angstrom": 1.82}, "Hf": {"number": 0.277, "median_distance_angstrom": 2.112}, "Si": {"number": 0.665, "median_distance_angstrom": 1.666}}, "Si": {"N": {"number": 2.467, "median_distance_angstrom": 1.725}, "O": {"number": 1.533, "median_distance_angstrom": 1.666}}}, "spectrum": {"note": "Near and below the gap it includes the defect states that so fast a quench leaves.", "photon_energy_ev": [3.0, 3.5, 4.0, 4.5, 5.0, 5.5, 6.0, 6.5, 7.0], "epsilon_2": [0.0, 0.003, 0.006, 0.088, 0.373, 0.671, 1.006, 1.434, 1.835]}, "notes_on_the_results": {"remarks": ["HSE06's highest filled and lowest empty levels at Γ, which may be a defect's, lie 3.76, 3.50, 4.13, 4.10 eV apart in the cells. It puts the six levels on each side of the gap 0.93 eV further apart, on average, than r²SCAN does.", "Tauc's line is fitted to the cells' mean r²SCAN spectrum of independent electrons, raised by that much, where α is 30,000 to 200,000 cm⁻¹. α first reaches 10,000 cm⁻¹ at 4.55 eV and 100,000 cm⁻¹ at 5.65 eV.", "The cells' own indices are 1.893, 1.919, 1.936, 1.902, and those cells' mean density is 3.775 g/cm³."]}, "run_times": ["melt and quench on the learned potential PET-MAD-S 1.6 (with VASP's single points, to correct its pressure), 6 runs (97 to 99 atoms): 5,955 to 6,161 s each on 4 vCPUs (AMD EPYC).", "r²SCAN+rVV10 relaxation in VASP, 6 runs (97 to 99 atoms): 263 to 460 s each on 16 vCPUs (AMD EPYC, Intel Xeon).", "r²SCAN response to a field in VASP, 4 runs (97 to 99 atoms): 844 to 2,278 s each on 16 vCPUs (AMD EPYC).", "r²SCAN+rVV10 force constants in VASP, 4 runs (97 to 99 atoms): 373 to 761 s each on 16 vCPUs (AMD EPYC).", "r²SCAN+rVV10 elastic constants in VASP, 6 runs (97 to 99 atoms): 582 to 1,842 s each on 16 vCPUs (AMD EPYC).", "HSE06 levels in VASP, 4 runs (97 to 99 atoms): 82 to 234 s each on 16 vCPUs (AMD EPYC, Intel Xeon).", "r²SCAN optical spectrum in VASP, 4 runs (97 to 99 atoms): 446 to 753 s each on 16 vCPUs (AMD EPYC)."]}